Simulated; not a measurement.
{"formula": "Ag2GeO3", "space_group": "P2_12_12_1", "property": "infrared spectrum", "method": {"name": "r²SCAN, from the harmonic vibrations at Γ and the Born charges", "program": "dft", "known_error": "In our tests of r²SCAN on 200 measured infrared and Raman lines of 41 crystals, half of the frequencies were within 1.6% and nine in ten within 7%, soft ones worst, but no intensity was compared with a measurement."}, "notes": ["By symmetry, the optical modes are 18A, seen in Raman spectra alone; and 17B1 + 17B2 + 17B3, seen in both Raman and infrared spectra.", "Only a few kinds of bond are examined in naming a mode's motion, so it may also stretch others.", "The lines are at their harmonic, transverse frequencies. Stability away from Γ wasn't calculated. Intensities are areas, averaged over directions and for a mole of the formula as it's written. A relative one has the largest as 100, and is null where symmetry forbids the line. Brackets give the direction of the field that is absorbed. Only the main shares of the kinetic energy are given.", "The remaining notes are on the crystal's structure and ground state.", "r²SCAN puts Cu's and Ag's filled d levels too high, so such a compound's gap is typically 0.8 to 1.5 eV too narrow, and can close."], "caution": "Some of these results are doubtful; see the notes after them.", "values": {"infrared_active_lines": 51, "strongest_line_cm-1": 742, "its_intensity_km_per_mol": 408, "total_intensity_km_per_mol": 2695, "highest_polar_longitudinal_frequency_cm-1": 815, "lines": [{"frequency_cm-1": 37, "symmetry": "A", "relative_intensity": null, "raman_active": true, "kinetic_energy": "Ag 84%"}, {"frequency_cm-1": 53, "symmetry": "A", "relative_intensity": null, "raman_active": true, "kinetic_energy": "Ge 48%, O 30%, Ag 22%"}, {"frequency_cm-1": 55, "symmetry": "B1 (∥ c)", "relative_intensity": 0, "raman_active": true, "kinetic_energy": "Ag 93%"}, {"frequency_cm-1": 58, "symmetry": "B1 (∥ c)", "relative_intensity": 0, "raman_active": true, "kinetic_energy": "Ag 58%, Ge 27%"}, {"frequency_cm-1": 58, "symmetry": "B2 (∥ b)", "relative_intensity": 0, "raman_active": true, "kinetic_energy": "Ag 94%"}, {"frequency_cm-1": 65, "symmetry": "A", "relative_intensity": null, "raman_active": true, "kinetic_energy": "Ag 95%"}, {"frequency_cm-1": 65, "symmetry": "B3 (∥ a)", "relative_intensity": 0, "raman_active": true, "kinetic_energy": "Ag 85%"}, {"frequency_cm-1": 70, "symmetry": "B2 (∥ b)", "relative_intensity": 0, "raman_active": true, "kinetic_energy": "Ag 76%"}, {"frequency_cm-1": 73, "symmetry": "B3 (∥ a)", "relative_intensity": 0, "raman_active": true, "kinetic_energy": "Ag 93%"}, {"frequency_cm-1": 74, "symmetry": "A", "relative_intensity": null, "raman_active": true, "kinetic_energy": "Ag 76%"}, {"frequency_cm-1": 82, "symmetry": "B1 (∥ c)", "relative_intensity": 5, "raman_active": true, "kinetic_energy": "Ag 86%"}, {"frequency_cm-1": 84, "symmetry": "B2 (∥ b)", "relative_intensity": 2, "raman_active": true, "kinetic_energy": "Ag 85%"}, {"frequency_cm-1": 87, "symmetry": "A", "relative_intensity": null, "raman_active": true, "kinetic_energy": "Ag 96%"}, {"frequency_cm-1": 88, "symmetry": "B3 (∥ a)", "relative_intensity": 0, "raman_active": true, "kinetic_energy": "Ag 94%"}, {"frequency_cm-1": 89, "symmetry": "B2 (∥ b)", "relative_intensity": 0, "raman_active": true, "kinetic_energy": "Ag 99%"}, {"frequency_cm-1": 92, "symmetry": "B1 (∥ c)", "relative_intensity": 0, "raman_active": true, "kinetic_energy": "Ag 83%"}, {"frequency_cm-1": 101, "symmetry": "A", "relative_intensity": null, "raman_active": true, "kinetic_energy": "Ag 86%"}, {"frequency_cm-1": 103, "symmetry": "B2 (∥ b)", "relative_intensity": 0, "raman_active": true, "kinetic_energy": "Ag 74%, Ge 16%"}, {"frequency_cm-1": 106, "symmetry": "A", "relative_intensity": null, "raman_active": true, "kinetic_energy": "Ag 85%"}, {"frequency_cm-1": 106, "symmetry": "B3 (∥ a)", "relative_intensity": 0, "raman_active": true, "kinetic_energy": "Ag 66%, O 23%"}, {"frequency_cm-1": 112, "symmetry": "B1 (∥ c)", "relative_intensity": 0, "raman_active": true, "kinetic_energy": "Ag 89%"}, {"frequency_cm-1": 112, "symmetry": "B3 (∥ a)", "relative_intensity": 2, "raman_active": true, "kinetic_energy": "Ge 40%, Ag 38%, O 23%"}, {"frequency_cm-1": 125, "symmetry": "B1 (∥ c)", "relative_intensity": 0, "raman_active": true, "kinetic_energy": "Ag 50%, Ge 29%, O 21%"}, {"frequency_cm-1": 128, "symmetry": "B3 (∥ a)", "relative_intensity": 0, "raman_active": true, "kinetic_energy": "O 51%, Ag 39%"}, {"frequency_cm-1": 137, "symmetry": "B2 (∥ b)", "relative_intensity": 7, "raman_active": true, "kinetic_energy": "Ag 53%, Ge 27%, O 20%"}, {"frequency_cm-1": 140, "symmetry": "B3 (∥ a)", "relative_intensity": 2, "raman_active": true, "kinetic_energy": "Ag 88%"}, {"frequency_cm-1": 144, "symmetry": "B2 (∥ b)", "relative_intensity": 0, "raman_active": true, "kinetic_energy": "Ge 51%, O 26%, Ag 23%"}, {"frequency_cm-1": 166, "symmetry": "A", "relative_intensity": null, "raman_active": true, "kinetic_energy": "O 74%, Ag 15%"}, {"frequency_cm-1": 173, "symmetry": "B1 (∥ c)", "relative_intensity": 4, "raman_active": true, "kinetic_energy": "Ag 43%, Ge 30%, O 27%"}, {"frequency_cm-1": 209, "symmetry": "A", "relative_intensity": null, "raman_active": true, "kinetic_energy": "Ge 47%, O 44%"}, {"frequency_cm-1": 216, "symmetry": "B1 (∥ c)", "relative_intensity": 6, "raman_active": true, "kinetic_energy": "O 94%"}, {"frequency_cm-1": 221, "symmetry": "B3 (∥ a)", "relative_intensity": 0, "raman_active": true, "kinetic_energy": "O 52%, Ge 41%"}, {"frequency_cm-1": 224, "symmetry": "B3 (∥ a)", "relative_intensity": 4, "raman_active": true, "kinetic_energy": "Ge 48%, O 46%"}, {"frequency_cm-1": 229, "symmetry": "B2 (∥ b)", "relative_intensity": 2, "raman_active": true, "kinetic_energy": "O 85%"}, {"frequency_cm-1": 236, "symmetry": "A", "relative_intensity": null, "raman_active": true, "kinetic_energy": "O 52%, Ge 41%"}, {"frequency_cm-1": 250, "symmetry": "B1 (∥ c)", "relative_intensity": 0, "raman_active": true, "kinetic_energy": "Ge 48%, O 37%, Ag 16%"}, {"frequency_cm-1": 253, "symmetry": "B3 (∥ a)", "relative_intensity": 26, "raman_active": true, "kinetic_energy": "O 66%, Ge 32%"}, {"frequency_cm-1": 256, "symmetry": "A", "relative_intensity": null, "raman_active": true, "kinetic_energy": "O 50%, Ge 44%"}, {"frequency_cm-1": 261, "symmetry": "B2 (∥ b)", "relative_intensity": 3, "raman_active": true, "kinetic_energy": "Ge 52%, O 39%"}, {"frequency_cm-1": 279, "symmetry": "B3 (∥ a)", "relative_intensity": 2, "raman_active": true, "kinetic_energy": "O 79%, Ge 16%"}, {"frequency_cm-1": 299, "symmetry": "B1 (∥ c)", "relative_intensity": 5, "raman_active": true, "kinetic_energy": "O 84%"}, {"frequency_cm-1": 310, "symmetry": "A", "relative_intensity": null, "raman_active": true, "kinetic_energy": "O 91%"}, {"frequency_cm-1": 316, "symmetry": "B2 (∥ b)", "relative_intensity": 3, "raman_active": true, "kinetic_energy": "O 93%"}, {"frequency_cm-1": 328, "symmetry": "B1 (∥ c)", "relative_intensity": 17, "raman_active": true, "kinetic_energy": "O 82%, Ge 17%"}, {"frequency_cm-1": 329, "symmetry": "B2 (∥ b)", "relative_intensity": 34, "raman_active": true, "kinetic_energy": "O 79%, Ge 17%"}, {"frequency_cm-1": 334, "symmetry": "A", "relative_intensity": null, "raman_active": true, "kinetic_energy": "O 88%"}, {"frequency_cm-1": 373, "symmetry": "B2 (∥ b)", "relative_intensity": 0, "raman_active": true, "kinetic_energy": "O 93%"}, {"frequency_cm-1": 378, "symmetry": "B1 (∥ c)", "relative_intensity": 6, "raman_active": true, "kinetic_energy": "O 86%"}, {"frequency_cm-1": 381, "symmetry": "B3 (∥ a)", "relative_intensity": 68, "raman_active": true, "kinetic_energy": "O 88%"}, {"frequency_cm-1": 408, "symmetry": "B1 (∥ c)", "relative_intensity": 40, "raman_active": true, "kinetic_energy": "O 86%"}, {"frequency_cm-1": 409, "symmetry": "B3 (∥ a)", "relative_intensity": 7, "raman_active": true, "kinetic_energy": "O 88%"}, {"frequency_cm-1": 417, "symmetry": "A", "relative_intensity": null, "raman_active": true, "kinetic_energy": "O 82%"}, {"frequency_cm-1": 418, "symmetry": "B2 (∥ b)", "relative_intensity": 30, "raman_active": true, "kinetic_energy": "O 81%"}, {"frequency_cm-1": 489, "symmetry": "A", "relative_intensity": null, "raman_active": true, "kinetic_energy": "O 88%"}, {"frequency_cm-1": 494, "symmetry": "B3 (∥ a)", "relative_intensity": 1, "raman_active": true, "kinetic_energy": "O 87%"}, {"frequency_cm-1": 536, "symmetry": "B1 (∥ c)", "relative_intensity": 42, "raman_active": true, "kinetic_energy": "O 69%, Ge 31%", "motion": "stretches Ge–O"}, {"frequency_cm-1": 551, "symmetry": "B2 (∥ b)", "relative_intensity": 18, "raman_active": true, "kinetic_energy": "O 73%, Ge 27%", "motion": "stretches Ge–O"}, {"frequency_cm-1": 716, "symmetry": "B1 (∥ c)", "relative_intensity": 66, "raman_active": true, "kinetic_energy": "O 87%", "motion": "stretches Ge–O"}, {"frequency_cm-1": 723, "symmetry": "A", "relative_intensity": null, "raman_active": true, "kinetic_energy": "O 84%, Ge 16%", "motion": "stretches Ge–O"}, {"frequency_cm-1": 726, "symmetry": "B2 (∥ b)", "relative_intensity": 4, "raman_active": true, "kinetic_energy": "O 86%", "motion": "stretches Ge–O"}, {"frequency_cm-1": 742, "symmetry": "B3 (∥ a)", "relative_intensity": 100, "raman_active": true, "kinetic_energy": "O 89%", "motion": "stretches Ge–O"}, {"frequency_cm-1": 745, "symmetry": "A", "relative_intensity": null, "raman_active": true, "kinetic_energy": "O 90%", "motion": "stretches Ge–O"}, {"frequency_cm-1": 751, "symmetry": "B2 (∥ b)", "relative_intensity": 91, "raman_active": true, "kinetic_energy": "O 80%, Ge 20%", "motion": "stretches Ge–O"}, {"frequency_cm-1": 752, "symmetry": "B3 (∥ a)", "relative_intensity": 0, "raman_active": true, "kinetic_energy": "O 86%", "motion": "stretches Ge–O"}, {"frequency_cm-1": 755, "symmetry": "B1 (∥ c)", "relative_intensity": 26, "raman_active": true, "kinetic_energy": "O 81%, Ge 19%", "motion": "stretches Ge–O"}, {"frequency_cm-1": 776, "symmetry": "A", "relative_intensity": null, "raman_active": true, "kinetic_energy": "O 86%", "motion": "stretches Ge–O"}, {"frequency_cm-1": 778, "symmetry": "B3 (∥ a)", "relative_intensity": 10, "raman_active": true, "kinetic_energy": "O 86%", "motion": "stretches Ge–O"}, {"frequency_cm-1": 805, "symmetry": "B1 (∥ c)", "relative_intensity": 16, "raman_active": true, "kinetic_energy": "O 98%", "motion": "stretches Ge–O"}, {"frequency_cm-1": 810, "symmetry": "B2 (∥ b)", "relative_intensity": 10, "raman_active": true, "kinetic_energy": "O 97%", "motion": "stretches Ge–O"}]}, "structure": {"cell": {"a": 4.655, "b": 6.985, "c": 10.569}, "sites": [["Ag", "4a", 0.0174, 0.1039, 0.2729], ["Ag", "4a", 0.0905, 0.1292, 0.6245], ["Ge", "4a", 0.019, 0.6319, 0.5646], ["O", "4a", 0.1516, 0.9154, 0.959], ["O", "4a", 0.1945, 0.6436, 0.7107], ["O", "4a", 0.2279, 0.3282, 0.9404]], "relaxed_in": "r²SCAN", "starting_structure": "a calculated one from the Materials Project"}, "ground_state": {"method": "r²SCAN", "program": "dft", "energy_above_hull_meV_per_atom": 15, "magnetic_order": "none"}, "notes_on_the_results": {"notes": ["The second strongest line, at 751 cm⁻¹, is 91% as strong as the strongest, so a small error could make them change places.", "The Born charges, as means over directions and each element's atoms, are 1.24 for Ag, 3.28 for Ge and −1.92 for O. A line's dipole needn't follow from the mean Born charges, since their principal values run from 0.63 to 1.78 for Ag and from −3.04 to −1.35 for O."]}, "run_times": {"this_property": ["r²SCAN DFPT Γ-point phonons, permittivity and Born charges with their ground state (24 atoms, 120 k-points, 440-point k-mesh for the density and further k-points of its own for the field's response): 43 min on 16 vCPUs (Intel Xeon)."]}}